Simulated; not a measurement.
{"subject": "Segregation of Al to the coincidence interface of Ir(111) with Si-terminated 3C-SiC(111)", "series": ["Guests at the coincidence interface of Ir(111) with Si-terminated 3C-SiC(111), in which the guest changes", "Al at the interfaces of Ir (fcc), in which the other material or the faces that meet changes"], "method": "Plane-wave PAW r²SCAN, at a cutoff of 570 eV, with no spin–orbit coupling, zero-point energy or entropy. The periodic cell has 144 sites and one guest for every 0.77 nm² of the interface, 9.4 Å from its images. Its size is fixed, and its second interface, whose atoms are held, is 13.2 Å away across the Ir. The learned potential PET-MAD proposed forms at the interface from 19 starts. r²SCAN relaxed 4 of those forms, mostly the likeliest to be lowest. The perfect crystal, in a cell of 108 sites, was searched likewise. The starts had the guest both on sites and in holes, and an atom that it replaces goes to the perfect crystal. A guest beside a vacancy wasn't tried, and a large one may lie lower there. Nor was it tried on the sites of the SiC or inside that, where it may lie lower. Relaxations ran to 0.015 eV/Å, looser than the program's default, on 6 k-points with a Gaussian smearing of 0.25 eV. Each energy is a single point on 31 k-points, at a smearing of 0.15 eV, with a search for lower electronic states, extrapolated to no smearing. In those the program solves a few k-points and interpolates to the rest, which isn't its default, and the search's trials take a coarser mesh. The other cells' meshes are about as dense. The other methods are such single points on r²SCAN's lowest structures, scaled to their own volume of Ir: PBEsol (390 eV, lengths × 0.9959) and RPBE (390 eV, lengths × 1.011). Neighbours are an element's atoms up to 1.25 times as far as its nearest. A segregation energy is a form's energy less that of the guest's lowest form in the perfect crystal, so a negative one means that the interface binds it. Whether the guest would dissolve or precipitate isn't tested.", "known_errors": "In our tests on 6 cases at interfaces, twice the area moved the lowest segregation energy by 0.04 eV on average (8% of the mean size, and at most 0.11 eV), and the change in the work of separation by 0.07 eV on average (8% of the mean size, and at most 0.18 eV). Harder searches on other potentials found a form over 0.05 eV lower, in the bulk or at the interface, in none of 20 random cases, and on the faces in 4 of 20. None of those tests had a compound wire or SiO2. ", "lab_check": "Too few measurements could be compared to pass or fail our segregation energies at interfaces. Against the only one, a loosely measured enthalpy at Al's interface with Al₂O₃, r²SCAN bound the guest too weakly, by 57% of the measured size.", "clean_interface": {"method": "r²SCAN", "surface_cells_of_wire_and_partner": [4, 3], "angle_between_their_shortest_lattice_vectors_deg": 30.0, "wire_strain_percent": 0, "partner_principal_strains_percent": [1.9, 1.9], "wire_thickness_A": 13.2, "partner_thickness_A": 10.3, "wire_atoms_in_a_full_layer": 12, "wire_atoms_added_at_the_interface": 0, "wires_outer_layers": [{"atoms": 12, "spacing_from_the_partners_first_layer_A": 2.29}], "pairs_across_the_interface": {"Ir-C": {"shortest_A": 2.82}, "Ir-Si": {"shortest_A": 2.41, "within_3.02_A": {"pairs_per_nm2": 23.4, "mean_A": 2.69}}}, "work_of_separation_J_m2": 4.42, "work_of_parting_one_layer_within_the_wire_J_m2": 4.22, "found_by": "learned potentials' searches over translations and the number of the wire's atoms, with the lowest forms relaxed in r²SCAN. The orientation and termination were chosen, and the interface was kept sharp."}, "in_the_perfect_crystal": [{"form": "in place of Ir", "r²SCAN": {"site_without_the_guest": {"neighbours": "12 Ir at a mean 2.72 Å", "Voronoi_volume_A3": 14.2}, "guest_to_neighbours_A": {"Ir": [2.71, 2.71, 2.71, 2.71, 2.71, 2.71, 2.71, 2.71, 2.71, 2.71, 2.71, 2.71]}, "guest_Voronoi_volume_A3": 14.1, "largest_move_of_the_host_A": 0.01, "guest_Bader_charge_e": 2.32}}], "at_the_interface": [{"form": "in place of Ir, 1.1 Å from the plane (the roomiest site)", "such_places_per_nm2": 3.91, "r²SCAN": {"site_without_the_guest": {"neighbours": "9 Ir at a mean 2.71 Å, 1 C at a mean 2.82 Å and 3 Si at a mean 2.97 Å", "Voronoi_volume_A3": 14.8}, "guest_to_neighbours_A": {"Ir": [2.59, 2.59, 2.59, 2.7, 2.7, 2.7, 2.8, 2.8, 2.8], "C": [2.87], "Si": [3.01, 3.01, 3.01]}, "guest_Voronoi_volume_A3": 14.8, "largest_move_of_the_host_A": 0.08, "guest_Bader_charge_e": 2.25, "segregation_energy_eV": -0.3}}, {"form": "in place of Ir, 3.4 Å from the plane (the tightest site)", "such_places_per_nm2": 11.72, "r²SCAN": {"site_without_the_guest": {"neighbours": "12 Ir at a mean 2.71 Å", "Voronoi_volume_A3": 14.2}, "guest_to_neighbours_A": {"Ir": [2.64, 2.66, 2.7, 2.7, 2.71, 2.71, 2.72, 2.72, 2.72, 2.73, 2.74, 2.74]}, "guest_Voronoi_volume_A3": 14.0, "largest_move_of_the_host_A": 0.04, "guest_Bader_charge_e": 2.32, "segregation_energy_eV": -0.01}}, {"form": "in place of Ir, 3.4 Å from the plane", "such_places_per_nm2": 3.91, "r²SCAN": {"site_without_the_guest": {"neighbours": "12 Ir at a mean 2.72 Å", "Voronoi_volume_A3": 14.2}, "guest_to_neighbours_A": {"Ir": [2.69, 2.69, 2.69, 2.7, 2.7, 2.7, 2.71, 2.71, 2.71, 2.74, 2.74, 2.74]}, "guest_Voronoi_volume_A3": 14.1, "largest_move_of_the_host_A": 0.02, "guest_Bader_charge_e": 2.31, "segregation_energy_eV": 0.12}}, {"form": "in place of Ir, 1.1 Å from the plane", "such_places_per_nm2": 11.72, "r²SCAN": {"site_without_the_guest": {"neighbours": "1 Si at a mean 2.41 Å and 9 Ir at a mean 2.72 Å", "Voronoi_volume_A3": 14.8}, "guest_to_neighbours_A": {"Ir": [2.5, 2.57, 2.6, 2.6, 2.63, 2.66, 2.7, 2.82, 2.85], "Si": [2.8, 3.34, 3.35]}, "guest_Voronoi_volume_A3": 14.7, "largest_move_of_the_host_A": 0.53, "guest_Bader_charge_e": 2.22, "segregation_energy_eV": 0.56}}], "lowest_form": {"segregation_energy_eV": {"r²SCAN": -0.3, "PBEsol": -0.29, "RPBE": -0.28}, "agreement": "The methods agree on the sign. In r²SCAN, PBEsol and RPBE the interface binds the guest. They span 0.02 eV, or 7% of the largest."}, "cohesion": {"method": "The cell is parted between its two materials by 13 Å of vacuum, with a dipole correction, and relaxed. The change in the work of separation is the guest's energy on the faces less that in its lowest form at the interface (Rice and Wang's measure), so a positive one strengthens it and a negative one embrittles it. This is ideal brittle parting, with no plasticity, and it matters only as far as the guest gathers there. r²SCAN relaxed 3 of the potential's forms on the faces. The two materials stay joined at the cell's second interface.", "lab_check": "This sort missed its lab check, of the sign of a guest's effect on adhesion. With the guest in the lowest form that counted on either face, r²SCAN (in some cases r²SCAN+rVV10) had the right sign in 12 of 13 cases where it lowers a measured adhesion, and in 6 of 11 where it raises one (3 of 11 before we found values on oxides' faces unsound, and stopped counting them). With the guest kept on the wire's face those were 9 of 13 and 9 of 11. Most of the measurements are loose, and a bare face can be far more reactive than a real one.", "doubts": ["Some of these results are doubtful; see the notes after them."], "with_the_guest_on_the_face_of_the_wire": {"form": "in place of Ir, 2.1 Å beneath the outermost plane of the face of Ir", "r²SCAN": {"site_without_the_guest": {"neighbours": "12 Ir at a mean 2.71 Å", "Voronoi_volume_A3": 14.0}, "guest_to_neighbours_A": {"Ir": [2.63, 2.63, 2.64, 2.69, 2.7, 2.7, 2.7, 2.7, 2.7, 2.72, 2.73, 2.73]}, "guest_Voronoi_volume_A3": 13.7, "largest_move_of_the_host_A": 0.03, "guest_Bader_charge_e": 2.35, "change_in_work_function_eV": -0.06, "segregation_energy_eV": -0.41}, "change_in_work_of_separation_eV_per_guest": {"r²SCAN": -0.11, "PBEsol": -0.12, "RPBE": -0.07}, "on_another_form": "In PBEsol the change is that of another of r²SCAN's forms there, which lies lower in that method."}, "with_the_guest_on_the_face_of_the_other_material": {"form": "added, 1.7 Å beyond the outermost plane of the face of SiC", "r²SCAN": {"guest_to_neighbours_A": {"C": [2.37], "Si": [2.45, 2.45, 2.45]}, "largest_move_of_the_host_A": 0.1, "guest_Bader_charge_e": 1.32, "change_in_work_function_eV": -0.39}}, "notes_on_the_results": {"doubts": ["In r²SCAN, PBEsol and RPBE, on the faces, the cell without the guest is magnetic, and the guest can change its moments.", "The clean Ir parts more easily within itself, so this isn't where the joint would break, and its own atoms may also gain by staying on the other face."]}}, "structure": {"about": "The lowest form at the interface, relaxed in r²SCAN, in Å, from the guest outwards. The interface is normal to z.", "cell": [[8.156, 4.709, 0.0], [-8.156, 4.709, 0.0], [0.0, 0.0, 23.485]], "atoms": "Al 0.00 0.00 0.00; Ir 2.59 -0.01 0.04; Ir -1.29 2.25 0.04; Ir -1.30 -2.24 0.04; Ir 1.35 0.78 -2.20; Ir 0.00 -1.56 -2.20; Ir -1.36 0.78 -2.20; Ir 1.39 2.43 0.02; Ir 1.41 -2.43 0.02; Ir -2.80 0.00 0.02; C 0.00 0.00 2.87; Si 1.89 0.00 2.34; Si -0.94 1.64 2.34; Si -0.95 -1.63 2.34; Ir 2.71 -1.56 -2.18; Ir -2.71 -1.57 -2.18; Ir -0.01 3.13 -2.18; Si 1.77 3.07 2.32; Si 1.77 -3.07 2.32; Si -3.55 0.00 2.32; C 2.72 1.57 3.03; C 0.00 -3.14 3.03; C -2.72 1.57 3.03; C 2.72 -1.57 3.04; C 0.00 3.14 3.04; C -2.72 -1.57 3.04; Ir 4.07 0.77 -2.17; Ir -1.37 -3.91 -2.17; Ir -2.71 3.14 -2.17; Ir 0.01 1.57 -4.41; Ir 1.36 -0.79 -4.41; Ir -1.37 -0.78 -4.41; Ir -4.09 0.80 -2.18; Ir 4.11 -2.29 0.04; Ir 4.11 2.30 0.04; Si 0.00 0.00 4.82; Si 4.49 -1.64 2.33; Si 4.49 1.64 2.33; Ir 0.00 -3.15 -4.39; Ir 2.73 1.58 -4.39; Ir -2.73 1.58 -4.39; Ir 5.44 0.00 0.03; Ir -5.44 0.00 0.02; C 0.90 1.56 5.49; C 0.90 -1.56 5.49; C -1.81 0.00 5.49; Si 2.72 1.57 4.89; Si 0.00 -3.14 4.89; Si -2.72 1.57 4.89; Si 2.72 -1.57 4.89; Si 0.00 3.14 4.89; Si -2.72 -1.57 4.89; Ir 4.07 -0.77 -4.40; Ir -2.70 -3.14 -4.40; Ir -1.37 3.91 -4.40; Ir -5.42 -1.56 -2.18; Ir 1.35 3.92 -4.41; Ir 2.72 -3.14 -4.41; Ir -4.08 -0.79 -4.41; C 5.44 0.00 2.85; C -5.44 0.00 2.85; C 3.63 0.00 5.49; C -1.82 3.14 5.49; C -1.82 -3.15 5.49; Ir 0.00 0.00 -6.59; Ir 1.35 2.35 -6.63; Ir 2.72 -0.01 -6.63; Ir -2.72 0.00 -6.63; Ir 1.36 -2.35 -6.64; Ir -1.37 -2.36 -6.63; Ir -1.36 2.36 -6.63; Ir -6.80 0.77 -2.18; Si 5.44 0.00 4.83; Si -5.44 0.00 4.83; C -4.54 1.56 5.49; C -4.54 -1.56 5.49; Si 0.90 1.56 7.37; Si 0.90 -1.57 7.37; Si -1.81 0.00 7.37; Si 7.33 0.00 2.33; Ir 8.08 0.00 0.04; Ir 4.07 2.35 -6.62; Ir 0.00 -4.71 -6.62; Ir -4.08 2.35 -6.62; C 1.81 -0.01 7.99; C -0.90 1.57 7.99; C -0.91 -1.56 7.99; Si 3.63 0.00 7.37; Si -1.82 3.14 7.37; Si -1.82 -3.15 7.37; Ir 5.43 0.00 -6.60; Ir -5.44 0.00 -6.60; C 1.80 3.15 7.99; C 1.82 -3.14 7.99; C -3.63 -0.01 7.99; Si -4.54 1.56 7.38; Si -4.54 -1.57 7.38; Ir -1.35 0.78 -8.82; Ir -0.01 -1.56 -8.82; Ir 1.35 0.77 -8.82; C -7.24 0.00 5.49; C 4.52 -1.56 7.99; C 4.54 1.57 7.99; Ir 2.72 -1.57 -8.88; Ir 0.00 3.14 -8.88; Ir -2.72 -1.57 -8.88; Ir 4.09 0.78 -8.82; Ir -4.09 0.78 -8.82; Si 1.82 0.01 9.89; Si -0.92 1.57 9.89; Si -0.90 -1.58 9.89; Si -7.24 0.00 7.38; Ir 5.43 -1.56 -8.82; Ir -5.44 -1.56 -8.82; C 0.00 0.00 10.52; Si 1.82 3.13 9.89; Si 1.80 -3.14 9.89; Si -3.62 0.01 9.89; C 7.24 -0.01 7.99; C 2.72 1.57 10.40; C 0.00 -3.14 10.40; C -2.72 1.57 10.40; C 2.72 -1.57 10.49; C 0.00 3.14 10.49; C -2.72 -1.57 10.49; Si 4.51 1.57 9.89; Si 4.54 -1.58 9.89; Ir 1.38 -0.78 -11.04; Ir -0.02 1.58 -11.04; Ir -1.37 -0.80 -11.04; Ir -6.79 0.78 -8.82; Ir 6.79 0.77 -8.82; Ir 2.72 1.57 -10.99; Ir 0.00 -3.14 -10.99; Ir -2.72 1.57 -10.99; Ir 1.35 3.90 -11.04; Ir 2.70 -3.13 -11.04; Ir -4.06 -0.78 -11.04; Ir 4.07 -0.80 -11.04; Ir -1.34 3.93 -11.04; Ir -2.73 -3.13 -11.04; C 5.43 0.00 10.52; C -5.44 0.00 10.52; Si 7.25 0.01 9.89"}, "run_times": ["relaxations with the learned potential PET-MAD, which propose the guest's sites, 3 runs (108 to 144 atoms): 101 to 187 s each on 16 vCPUs (AMD EPYC, Intel Xeon).", "r²SCAN relaxation, 10 runs (108 to 144 atoms): 135 to 1,170 s each on 8 vCPUs (AMD EPYC, Intel Xeon).", "r²SCAN single point, with a search for lower electronic states, in the DFT code, 2 runs (108 atoms): 302 to 491 s each on 16 vCPUs (AMD EPYC).", "PBEsol stresses of the perfect crystal, for its lattice, in the DFT code (1 atoms): 5 s on 16 vCPUs (AMD EPYC).", "PBEsol single point, with a search for lower electronic states, in the DFT code (108 atoms): 315 s on 16 vCPUs (Intel Xeon).", "PBEsol single point, with a search for lower electronic states, in the DFT code, 3 runs (108 to 144 atoms): 19 to 70 s each on one H200.", "RPBE stresses of the perfect crystal, for its lattice, in the DFT code (1 atoms): 5 s on 16 vCPUs (AMD EPYC).", "RPBE single point, with a search for lower electronic states, in the DFT code (108 atoms): 198 s on 16 vCPUs (Intel Xeon).", "RPBE single point, with a search for lower electronic states, in the DFT code, 3 runs (108 to 144 atoms): 21 to 59 s each on one H200.", "r²SCAN single point, with a search for lower electronic states, in the DFT code, 2 runs (144 atoms): 50 to 105 s each on one H200.", "r²SCAN single point, with a search for lower electronic states, in the DFT code, 7 runs (144 to 145 atoms): 43 to 121 s each on one H100.", "PBEsol single point, with a search for lower electronic states, in the DFT code, 4 runs (144 to 145 atoms): 34 to 76 s each on one H100.", "RPBE single point, with a search for lower electronic states, in the DFT code, 4 runs (144 to 145 atoms): 21 to 63 s each on one H100.", "r²SCAN relaxation (144 atoms): 884 s on 16 vCPUs (AMD EPYC).", "r²SCAN relaxation, 4 runs (144 to 145 atoms): 27 to 39 s each on one H100."]}